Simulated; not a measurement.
{"formula": "TlInSe2", "space_group": "I4/mcm", "property": "the elastic constants, and the bulk, shear and Young's moduli", "method": {"name": "small strains, starting from the crystal as relaxed in vdW-DF-cx", "program": "VASP 6.6.1", "run_in": "vdW-DF-cx", "as_run": ["VASP strained the relaxed crystal, in vdW-DF-cx."], "in_general": "The cell is strained slightly along each independent direction, its atoms are relaxed, and the elastic constants are read from the stresses, in the ground state's own method and magnetic order. The moduli are Hill's means for a dense polycrystal at 0 K. They say how a perfect crystal gives at first, and nothing of when it yields or breaks. Our DFT code, VASP or ABINIT gives the forces and stresses, and our own scripts fit the constants to them. Outside our DFT code they also relax the atoms, and they correct VASP's stress for its cutoff."}, "notes": ["VASP strained the relaxed crystal, in vdW-DF-cx."], "values": {"bulk_modulus_in_GPa": 31, "shear_modulus_in_GPa": 16, "Young's_modulus_in_GPa": 41}, "structure": {"cell": {"a": 7.984, "c": 6.85}, "sites": [["Tl", "4a", 0, 0, 0.25], ["In", "4b", 0, 0.5, 0.25], ["Se", "8h", 0.1774, 0.6774, 0]], "relaxed_in": "vdW-DF-cx", "starting_structure": "a measured one from the Crystallography Open Database"}, "notes_on_the_results": {"notes": ["Elastic constants in GPa (atoms relaxed under strains of about 1%, x along a and y in the plane of a and b): C₁₁ = 48.5, C₁₂ = 18.4, C₁₃ = 18.3, C₃₃ = 79.8, C₄₄ = 14.8, C₆₆ = 13.3.", "A polycrystal, by Hill's mean: bulk modulus 31.1 GPa, shear modulus 16.2 GPa, Young's modulus 41.4 GPa, Poisson's ratio 0.28."]}, "run_times": {"this_calculation": ["The learned potential PET-OMat, finite-difference Hessian to precondition DFT's relaxation, 5 runs (8 atoms): 7 to 11 s each on 4 vCPUs (AMD EPYC), summing to 50 s.", "VASP, vdW-DF-cx relaxation in a fixed cell for the elastic constants, 5 runs (8 atoms, 256 k-points): from 2.0 min (1 step) to 6.3 min (3 steps) on 16 vCPUs, summing to 16 min.", "Together these used 4.3 vCPU-hours."]}}